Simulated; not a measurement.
{"formula": "Rb6OBr4", "space_group": "R-3c", "property": "lattice thermal conductivity", "of": {"temperature_K": 600}, "method": {"name": "the phonons' Boltzmann equation with three-phonon, four-phonon and isotope scattering, and wave-like tunnelling between branches, on forces from r²SCAN+rVV10", "program": "The DFT code, phono3py 4.13 and FourPhonon 1.3, with our own scripts for the force constants", "known_error": "In our tests near 300 K, some in PBEsol, crystals that were too anharmonic for this method or had imaginary modes came out at 0.3 to 4 times the measured value."}, "notes": ["An element's sites are numbered in the order in which the structure lists them.", "Wavevectors q are in the reciprocal axes of the conventional cell.", "The remaining notes are on the crystal's structure and ground state.", "The gap in r²SCAN+rVV10 is typically 20 to 30% too narrow, by our tests."], "caution": "Some of these results are doubtful; see the notes after them.", "values": {"conductivity_W_per_m_K": null}, "structure": {"cell": {"a": 12.864, "c": 16.465}, "sites": [["Rb", "36f", 0.0253, 0.1823, 0.4041], ["O", "6b", 0, 0, 0], ["Br", "6a", 0, 0, 0.25], ["Br", "18e", 0.3711, 0, 0.25]], "relaxed_in": "r²SCAN+rVV10", "starting_structure": "a measured one from the Crystallography Open Database"}, "ground_state": {"method": "r²SCAN+rVV10", "program": "dft", "energy_above_hull_meV_per_atom": 0, "magnetic_order": "none"}, "notes_on_the_results": {"notes": ["The conductivity isn't settled, since in displacements as large as thermal motion's at 600 K the cubic forces are 42.3% of the harmonic ones, and we trust force constants of the lattice at rest only up to 30%. The fitted force constants give no imaginary phonon.", "Its phonons' widths are on average 14.3% of their frequencies, where we trust this perturbation theory only up to 8%. Without four-phonon scattering, whose calculated rates are unsure once they are so high, the mean width would be 7.7%. The solution itself came to 0.26 W/(m K), as a mean over directions. That and the figures below may be far off, and count as no values. In our tests, crystals that were too anharmonic mostly came out at 0.4 to 0.9 times their measured conductivities, but CuI at 4 times. The force constants were fitted to the forces in 64 randomly displaced supercells, with Born charges found by perturbation theory with r²SCAN.", "By direction, the solution came to 0.22 W/(m K) in the plane of a and b, and 0.34 along c.", "The heat capacity is 1.15 MJ/(m³ K). In displacements as large as classical thermal motion's, the cubic forces are 42% of the harmonic ones. The strongest bonds set that figure, which says little of a loosely held atom. Over all the modes, most of which carry little heat, the phonons' widths are on average 14.3% of their frequencies, and would be 7.7% without four-phonon scattering. Four-phonon collisions make 22% of the scattering of those that carry the heat.", "Half of the heat is carried by phonons below 22 cm⁻¹, and nine tenths below 71, in a spectrum that reaches 290 and whose widest gap runs from 137 to 255. Half is carried by free paths of over 3.3 nm, in modes that hold 0.85% of the heat capacity. Half is carried by phonons that are faster than 1.4 km/s, and half by those that live longer than 2.1 ps. These medians follow whichever modes still carry the heat, so more scattering can raise them.", "By frequency, in steps of 10 cm⁻¹ from zero, the shares of the heat are 7, 36, 23, 11, 7, 4, 3, 3, 2 and 1%, with 4% above 100. By branch, counted from the lowest at each wavevector, the first 6 carry 21, 23, 17, 6, 8 and 2%, and the other 60 together 23%.", "These are the 8 modes with the largest shares of the heat on this mesh of 375 wavevectors, each with its number of equivalent wavevectors, its frequency, speed and lifetime, and their joint share: branch 3 at q = (1/5, 0, 0), ×6, 15 cm⁻¹, 2.4 km/s, 4.9 ps, 4.5%; branch 2 at q = (1/5, 0, 0), ×6, 10 cm⁻¹, 1.7 km/s, 9.6 ps, 4.3%; branch 1 at q = (1/5, 0, 0), ×6, 8 cm⁻¹, 1.4 km/s, 12 ps, 3.5%; branch 3 at q = (1/5, 0, 1/5), ×6, 20 cm⁻¹, 2.7 km/s, 3.5 ps, 3.0%; branch 3 at q = (0, 1/5, 1/5), ×6, 20 cm⁻¹, 2.7 km/s, 3.1 ps, 2.9%; branch 3 at q = (0, 0, 1/5), ×2, 12 cm⁻¹, 3.0 km/s, 8.7 ps, 2.7%; branch 1 at q = (0, 1/5, 1/5), ×6, 10 cm⁻¹, 1.4 km/s, 9.9 ps, 2.5%; branch 2 at q = (0, 1/5, 1/5), ×6, 11 cm⁻¹, 1.4 km/s, 7.9 ps, 2.0%. The modes nearest Γ also stand for the longer waves that the mesh misses, so their shares, and those of the lowest frequencies, depend on the mesh. The four-phonon rates are sampled at random, so the lifetime and share of a mode that is scattered mostly that way can be far off.", "It would be 22% higher without four-phonon scattering, the same with one isotope of each element, and the same by relaxation times. Tunnelling between modes gives 59% of it, or 0.15 W/(m K), which is left out of the shares of the heat above. Our own correction for the longest sound waves, which phono3py's mesh samples poorly, gives 5% of the conductivity. In grains of 100 nm, whose walls scatter every phonon, it is 0.26 W/(m K), or 100% as much. That includes 0.15 W/(m K) of tunnelling, which was calculated again with the walls' scattering added to the modes' widths. Of the heat in those grains, tunnelling aside, half is carried below 24 cm⁻¹ and nine tenths below 74, and the lowest three branches carry 59%. With tunnelling, the conductivity within such a grain is 0.22 W/(m K) along a, 0.22 along b and 0.33 along c. Tunnelling isn't calculated again for the mean values without four-phonon scattering and with one isotope of each element, but is held at 0.15 W/(m K).", "By the fitted force constants, the lowest optical mode at Γ is 24 cm⁻¹, with 55% of its kinetic energy on Br (39% on Br1 and 16% on Br2) and 45% on Rb; and the lowest mode of the waves that double the cell, at q = (1/2, 0, 1/2), is 24 cm⁻¹, with 51% of its kinetic energy on Rb and 48% on Br (25% on Br2 and 23% on Br1). Under 40 cm⁻¹ the fit can be off by tens of cm⁻¹, and can hide a weak instability. A mode can be low because its atoms are heavy, so these shares needn't show which atom is held most loosely.", "At 600 K its phonons are strongly damped. Heat then also shifts their frequencies, which is left out, and can change the value by a third or more.", "A separate calculation of its harmonic spectrum, by frozen waves, found no imaginary mode at its own wavevectors."]}, "run_times": {"this_property": ["Drawing of randomly displaced supercells: 2 s on 4 vCPUs (AMD EPYC).", "r²SCAN+rVV10 single point, 68 runs: from 14 s (66 atoms, 4 k-points) to 76 s (110 atoms, 2×2×2 k-mesh) on 16 vCPUs (AMD EPYC), summing to 30 min.", "r²SCAN DFPT permittivity and Born charges with their ground state (22 atoms, 3×3×3 k-mesh, further k-points of its own for the field's response): 21 s on 16 vCPUs (AMD EPYC).", "phono3py and FourPhonon, phonon Boltzmann transport with three-phonon scattering and randomly sampled four-phonon processes, after a fit of force constants to given forces (22 atoms, 375 three-phonon q-points): 13 min on 16 vCPUs (Intel Xeon).", "Together these used 12 vCPU-hours."]}}